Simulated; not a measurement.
{"formula": "ZnMnPa2O8", "space_group": "C2", "property": "effective masses", "method": {"name": "r²SCAN without spin–orbit coupling or phonons, as the bare bands' conductivity masses, averaged over each edge's carriers at 300 K", "program": "The DFT code and BoltzTraP2 26.3.1"}, "notes": ["A carrier's mass is the harmonic mean over directions.", "The distance to the next band is the least at one k-point, among the states within 0.1 eV of the edge.", "The moments are held in their order, which a real crystal may have lost at 300 K. Another order, even of nearly the same energy, can halve or double a heavy mass.", "In reality an actinide's 5f bands are much changed by spin–orbit coupling and by correlation, which are left out, so the figures for any edge that is made of them are only a rough guide.", "The remaining notes are on the crystal's structure and ground state.", "Few compounds of Pa have been made, so a missing competing phase is likelier than usual.", "r²SCAN can choose the wrong magnetic order, or give one to a crystal that really has none."], "caution": "Some of these results are doubtful; see the notes after them.", "values": {"electron_mass_mₑ": 4.6, "electron_masses_by_direction_mₑ": {"at 3° from [10−1]": 2.5, "along b": 5.3, "at 19° from [101]": 15}, "electron_density_of_states_mass_mₑ": 7.0, "effective_density_of_conduction_states_at_300_K_per_cm3": 4.6e+20, "distance_to_the_next_conduction_band_of_its_spin_eV": 0.09, "hole_mass_mₑ": 5.0, "hole_masses_by_direction_mₑ": {"at 12° from the normal to the ab plane": 3.1, "along b": 5.8, "at 12° from a": 8.9}, "hole_density_of_states_mass_mₑ": 5.1, "effective_density_of_valence_states_at_300_K_per_cm3": 2.9e+20, "distance_to_the_next_valence_band_of_its_spin_eV": 0.03}, "structure": {"cell": {"a": 6.723, "b": 10.866, "c": 5.009, "beta": 129.81}, "sites": [["Zn", "2a", 0, 0, 0], ["Mn", "2b", 0, 0.819, 0.5], ["Pa", "2a", 0, 0.5306, 0], ["Pa", "2b", 0, 0.2647, 0.5], ["O", "4c", 0.1518, 0.697, 0.4145], ["O", "4c", 0.1657, 0.11, 0.8812], ["O", "4c", 0.2341, 0.3569, 0.0227], ["O", "4c", 0.234, 0.9283, 0.4781]], "relaxed_in": "r²SCAN", "starting_structure": "a calculated one from the Alexandria database"}, "ground_state": {"method": "r²SCAN", "program": "dft", "energy_above_hull_meV_per_atom": 63, "magnetic_order": "antiferromagnetic"}, "notes_on_the_results": {"notes": ["The magnetic cell is twice as large as the crystal's primitive cell. That folds the bands, so the next band can be the same one, brought from another wavevector.", "The remaining notes are on the crystal's structure and ground state.", "The crystal's relaxation began in space group I-4 with 12 atoms in the primitive cell, and didn't keep that symmetry.", "Without a U, the gap in r²SCAN of a compound with moments on an open d shell can be several times too narrow."], "on_the_method": {"known_error": "We have no test on magnets or on bands as narrow as its electrons' and holes', whose masses depend strongly on the functional, and whose real carriers often hop as small polarons."}}, "run_times": {"this_property": ["r²SCAN single point with band energies, 6 runs (24 atoms, 144 k-points, spin-polarised): from 55 s (bands at 1 k-point) to 4.2 min (bands at 320 k-points) on 16 vCPUs (Intel Xeon), summing to 16 min.", "BoltzTraP2, band interpolation and Boltzmann transport (24 atoms, 14 bands, 407 irreducible k-points): 10 s on 4 vCPUs (AMD EPYC).", "Together these used 4.3 vCPU-hours."]}}